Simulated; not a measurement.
{"title": "First ligand exchange, on α-cristobalite SiO₂(101) with 4.9 single silanols per nm²: SiPh(OMe)₃ binds at O–H and loses Ph as C₆H₆", "sort": "first ligand exchange", "process": "Steps of this sort occur in an inhibitor's adsorption for area-selective deposition. These molecules and this surface are one of many combinations that were calculated for comparison, and need not be a working process.", "equation": "O–H* + SiPh(OMe)₃ → O–Si(OMe)₃* + C₆H₆", "notation": "A star marks what is bound to the surface. Ph is phenyl and OMe is methoxo.", "surface": "α-cristobalite SiO₂(101) with 4.9 single silanols per nm²", "molecules": ["SiPh(OMe)₃, trimethoxy(phenyl)silane", "C₆H₆, benzene"], "series": [{"series": "on several surfaces: SiPh(OMe)₃ binds at X–H and loses Ph as C₆H₆", "what_changes": "the surface", "here": "α-cristobalite SiO₂(101) with 4.9 single silanols per nm²"}, {"series": "on α-cristobalite SiO₂(101) with 4.9 single silanols per nm²: Si(OMe)₃L binds at O–H and loses L as HL", "what_changes": "the ligand L", "here": "Ph"}, {"series": "on α-cristobalite SiO₂(101) with 4.9 single silanols per nm²: SiPh(OMe)₃ binds at O–H and loses L as HL", "what_changes": "which ligand L reacts", "here": "Ph"}], "method": {"slab": "The slab was cut from the bulk crystal, with two sheets of tetrahedra. Its lowest layers are held at the bulk's places, and their cut bonds are capped with H. Its top was annealed with the learned potential PET-MAD-S 1.6, and r²SCAN+rVV10 then chose among several forms. The cell has r²SCAN+rVV10's own lattice constants. For this record DFT relaxed all but the 40 held atoms of the slab's 112 (Si₃₂H₁₆O₆₄), in a periodic cell of 12.86 by 12.86 Å at 99° (1.63 nm²) that is 27.5 Å high.", "dft": "Plane-wave PAW DFT in our DFT code, with a cutoff of 540 eV (around which the plane waves fade out), the Γ point alone, Gaussian smearing of 0.01 eV and a dipole correction. Each gas is one molecule in a box, at the same cutoff. Structures were converged on r²SCAN+rVV10's own forces, to 0.03 eV/Å unless a doubt says otherwise, by our optimiser, in which a learned potential only chooses the next point. Each energy is then a single point with a search for lower electronic states, magnetic ones included. The values in HSE06-D3(BJ), rev-vdW-DF2, RPBE and ωB97M-V are such single points on r²SCAN+rVV10's structures, and not those methods' own minima or saddles. RPBE has no dispersion term, so can put a state that dispersion binds, as it does a large adsorbed molecule, far too high.", "search": "Paths were searched with the potential PET-MAD (PET-MAD-S 1.6, learned from r²SCAN without spin), with D3(BJ) added. From 4 choices of reacting atoms it relaxed 224 poses with the bonds half made, tried to climb from 32 of them to saddles, and drove the bonds from 20 other starts, and found 49 paths, repeats included. The choices were of these sorts: at an OH bonded to one Si, with that group's own hydrogen; at an OH bonded to one Si, whose proton is passed on by an OH bonded to one Si. A second learned potential made 192 further searches for saddles and relaxed 200 poses of the adsorbed gas. 9 of the lowest paths were then tried in DFT. The record gives one that runs downhill from the gas if there is one, and otherwise the lowest, preferring those without side reactions. Each saddle has a negative curvature in DFT, and was followed down on both sides. A lower path, or another reaction altogether, may exist. Any barrier between the gas and the path's start wasn't searched for in DFT.", "zero_point_terms": "They are harmonic, from the vibrations of 12 atoms at and around the reacting bonds, with all the others held. Each is for r²SCAN+rVV10's own states, and needn't suit a method whose value is between others. None is given for a value whose free molecule isn't wholly among those atoms.", "warnings": "The optimiser's points go through the program's interface for dynamics, which can warn of a trajectory's energy whenever the search jumps to an unrelated structure. A real change of electronic state at a given structure shows against its single point, and is then listed as a doubt."}, "known_errors": ["This sort of step missed our check against measurements. Against 4 measured apparent activation energies, of silanes with silica's OH and of water with Al–CH₃, with zero-point terms added, r²SCAN+rVV10 was off by 0.27 eV on average (31% of their mean size), and too low in 2. On the same structures the error was 0.26 eV (30%) in HSE06-D3(BJ), 0.28 eV (33%) in rev-vdW-DF2, 0.48 eV (56%) in RPBE. Of 5 differences over 0.3 eV between those cases, r²SCAN+rVV10 had the right sign in 3, and was off by 0.45 eV (55%) on average. One reference was measured in supercritical CO₂, and one is our slope through two measured rates. No barrier of a metal precursor, or on a nitride, was checked. As a rough test of energies, one molecule's ligand exchanges in r²SCAN+rVV10 released this share of a whole cycle's measured heat, which includes the film's condensation: 72% for Al₂O₃.", "In 97 random steps of this kind, searched with one potential, a second search with twice the tries found a path more than 0.1 eV lower, or one with no barrier, in 16, where barriers averaged 0.9 eV. Three slower ones hadn't ended, and neither search can find a mechanism that wasn't among its routes.", "On our structures, mostly of non-metals, VASP's single points repeated 133 of r²SCAN+rVV10's barriers to 0.008 eV on average (1% of their mean size), and 159 reaction energies to 0.012 eV (1%). A finer k-mesh moved such values by under 0.01 eV on average (under 1%), and by 0.17 eV at most.", "Energies are electronic ones, extrapolated to no smearing, with no zero-point, thermal or entropy terms and no spin–orbit coupling. They hold for this slab and coverage, and the slab's size wasn't varied for this case."], "reacting_bonds": {"site_and_mechanism": "at an OH bonded to one Si, with that group's own hydrogen", "bonds_to_form": ["H102–C119", "Si113–O98"], "bonds_to_break": ["O98–H102", "Si113–C119"]}, "outcome": "One saddle was found on the path.", "values": [{"quantity": "barrier", "definition": "The energy of the saddle less that of the adsorbed complex. The path itself starts 0.14 eV above the latter, and no barrier between those two was calculated.", "eV": {"r²SCAN+rVV10": 1.66, "HSE06-D3(BJ)": 1.79, "rev-vdW-DF2": 1.6, "RPBE": 1.98, "ωB97M-V": 1.91}, "agreement": "The slab's 4 methods with dispersion span 0.31 eV, or 19% of r²SCAN+rVV10's value.", "zero_point_term_to_add_eV": {"r²SCAN+rVV10": -0.14}}, {"quantity": "saddle's energy from the gas", "definition": "The energy of the saddle less that of the reactants apart. It's negative where the saddle lies below the gas's level.", "eV": {"r²SCAN+rVV10": 0.51, "HSE06-D3(BJ)": 0.6, "rev-vdW-DF2": 0.58, "RPBE": 2.08, "ωB97M-V": 0.74}, "agreement": "The slab's 4 methods with dispersion agree on the sign, and span 0.23 eV, or 45% of r²SCAN+rVV10's value. RPBE, without dispersion, has the same sign as r²SCAN+rVV10."}, {"quantity": "reverse barrier", "definition": "The energy of the saddle less that of the path's end.", "eV": {"r²SCAN+rVV10": 2.76, "HSE06-D3(BJ)": 2.86, "rev-vdW-DF2": 2.57, "RPBE": 2.73, "ωB97M-V": 3.02}, "agreement": "The slab's 4 methods with dispersion span 0.45 eV, or 16% of r²SCAN+rVV10's value.", "zero_point_term_to_add_eV": {"r²SCAN+rVV10": -0.17}}, {"quantity": "largest rise", "definition": "Each method's own largest rise from one state to a later one, between the reactants and the products, among the states that it calculated. In r²SCAN+rVV10 it's from the adsorbed complex to the saddle.", "eV": {"r²SCAN+rVV10": 1.66, "HSE06-D3(BJ)": 1.79, "rev-vdW-DF2": 1.6, "RPBE": 2.08, "ωB97M-V": 1.91}, "agreement": "The slab's 4 methods with dispersion span 0.31 eV, or 19% of r²SCAN+rVV10's value.", "zero_point_term_to_add_eV": {"r²SCAN+rVV10": -0.14}}, {"quantity": "adsorption energy", "definition": "The energy of the adsorbed complex less that of the reactants apart. It's negative where the gas binds, before it reacts. Only places near the reacting sites were searched.", "eV": {"r²SCAN+rVV10": -1.15, "HSE06-D3(BJ)": -1.19, "rev-vdW-DF2": -1.02, "RPBE": 0.1, "ωB97M-V": -1.17}, "agreement": "The slab's 4 methods with dispersion agree on the sign, and span 0.17 eV, or 15% of r²SCAN+rVV10's value. RPBE, without dispersion, has the opposite sign to r²SCAN+rVV10."}, {"quantity": "reaction energy", "definition": "The energy of the products apart less that of the reactants apart. It's negative where the step releases energy. The surface after was relaxed from this path's end, and may not be in its lowest form.", "eV": {"r²SCAN+rVV10": -2.02, "HSE06-D3(BJ)": -2.03, "rev-vdW-DF2": -1.87, "RPBE": -1.29, "ωB97M-V": -2.02}, "agreement": "The slab's 4 methods with dispersion agree on the sign, and span 0.16 eV, or 8% of r²SCAN+rVV10's value. RPBE, without dispersion, has the same sign as r²SCAN+rVV10."}, {"quantity": "reaction energy before anything leaves", "definition": "The energy of the path's end less that of the reactants apart.", "eV": {"r²SCAN+rVV10": -2.25, "HSE06-D3(BJ)": -2.26, "rev-vdW-DF2": -1.99, "RPBE": -0.65, "ωB97M-V": -2.27}, "agreement": "The slab's 4 methods with dispersion agree on the sign, and span 0.28 eV, or 12% of r²SCAN+rVV10's value. RPBE, without dispersion, has the same sign as r²SCAN+rVV10."}, {"quantity": "desorption energy of what leaves", "definition": "The energy of the products apart less that of the path's end. It includes the surface's relaxation afterwards, and no barrier to it was searched for.", "eV": {"r²SCAN+rVV10": 0.23, "HSE06-D3(BJ)": 0.24, "rev-vdW-DF2": 0.12, "RPBE": -0.64, "ωB97M-V": 0.26}, "agreement": "The slab's 4 methods with dispersion agree on the sign, and span 0.14 eV, or 61% of r²SCAN+rVV10's value. RPBE, without dispersion, has the opposite sign to r²SCAN+rVV10."}], "rate_constants": {"about": "log₁₀ of rates in s⁻¹ over one saddle at one site, by harmonic transition-state theory. Each takes its method's energies, and r²SCAN+rVV10's quantum vibrations of the atoms that the zero-point terms cover, with those under 50 cm⁻¹ raised to that. The spread is that of the methods with dispersion. It isn't the whole error, since tunnelling, other paths, anharmonic motion and the other atoms' entropy are left out. None is given where a barrier is too low for the theory, or from a molecule that the method binds by under 3kT. They haven't been checked against measurements, and aren't rates of growth or etching.", "tables": [{"of": "From the adsorbed complex over the saddle. The molecule can desorb instead, so this doesn't rank gases by how readily they react.", "rates": [{"celsius": 100, "log10_per_second": {"r²SCAN+rVV10": -8.0, "HSE06-D3(BJ)": -9.7, "rev-vdW-DF2": -7.2, "RPBE": null, "ωB97M-V": -11.4}, "spread_in_decades": 4.2}, {"celsius": 200, "log10_per_second": {"r²SCAN+rVV10": -3.6, "HSE06-D3(BJ)": -5.0, "rev-vdW-DF2": -3.0, "RPBE": null, "ωB97M-V": -6.3}, "spread_in_decades": 3.3}, {"celsius": 300, "log10_per_second": {"r²SCAN+rVV10": -0.8, "HSE06-D3(BJ)": -1.9, "rev-vdW-DF2": -0.3, "RPBE": null, "ωB97M-V": -3.0}, "spread_in_decades": 2.7}, {"celsius": 400, "log10_per_second": {"r²SCAN+rVV10": 1.2, "HSE06-D3(BJ)": 0.3, "rev-vdW-DF2": 1.7, "RPBE": null, "ωB97M-V": -0.6}, "spread_in_decades": 2.3}]}, {"of": "Backwards from the path's end over the saddle. The molecule can desorb instead, so this doesn't rank gases by how readily they react.", "rates": [{"celsius": 100, "log10_per_second": {"r²SCAN+rVV10": -22.4, "HSE06-D3(BJ)": -23.7, "rev-vdW-DF2": -19.8, "RPBE": null, "ωB97M-V": -25.9}, "spread_in_decades": 6.1}, {"celsius": 200, "log10_per_second": {"r²SCAN+rVV10": -14.9, "HSE06-D3(BJ)": -16.0, "rev-vdW-DF2": null, "RPBE": null, "ωB97M-V": -17.7}}, {"celsius": 300, "log10_per_second": {"r²SCAN+rVV10": -10.1, "HSE06-D3(BJ)": -10.9, "rev-vdW-DF2": null, "RPBE": null, "ωB97M-V": -12.3}}, {"celsius": 400, "log10_per_second": {"r²SCAN+rVV10": -6.6, "HSE06-D3(BJ)": -7.4, "rev-vdW-DF2": null, "RPBE": null, "ωB97M-V": -8.5}}]}]}, "notes": ["A separate search over sites and conformers found no product of this equation alone that lies more than 0.05 eV below this path's."], "states": {"about": "All of these are r²SCAN+rVV10's, unless a key names another method. An atom's number is its place in the cell, and a bonded neighbour is any atom within about 1.3 times the sum of the covalent radii, which at a saddle can be a mere contact. Energies count from the surface before the step, with any arriving gas far away. An imaginary wavenumber is from DFT's curvature along a direction that the optimiser's model gave, so its size is a lower limit. Stiff vibrations are the harmonic ones above 1300 cm⁻¹, of the atoms around the reacting bonds alone. A slab's gap and edges are those of the whole thin slab at its k-points, surface states and underside included, so they aren't the material's own. Where a molecule has no bound empty level, its LUMO is a state of its box. The dipole is the whole cell's, and is positive where its positive end is on top.", "in_order": [{"state": "the surface before the step", "is": "a minimum", "lengths_Å": {"O98–H102": 0.97}, "stiff_vibrations_per_cm": [3731], "bonded_neighbours_Å": {"O98": "H102 0.97, Si74 1.63", "H102": "O98 0.97"}, "bader_charges_e": {"O98": -1.46, "H102": 0.62}, "gap_eV": {"r²SCAN+rVV10": 6.72, "HSE06-D3(BJ)": 7.77}, "band_edges_from_the_vacuum_eV": {"r²SCAN+rVV10": {"highest_filled": -8.31, "lowest_empty": -1.59}, "HSE06-D3(BJ)": {"highest_filled": -9.17, "lowest_empty": -1.4}}, "dipole_e_Å": -0.08}, {"state": "the arriving gas", "is": "a molecule of SiC₉H₁₄O₃", "lengths_Å": {"Si113–C119": 1.85}, "stiff_vibrations_per_cm": [1336, 1430, 1531, 3141, 3164], "bonded_neighbours_Å": {"Si113": "O131 1.63, O136 1.63, O126 1.64, C119 1.85", "C119": "C114 1.40, C118 1.40, Si113 1.85"}, "bader_charges_e": {"Si113": 3.23, "C119": -0.73}, "homo_lumo_gap_eV": {"r²SCAN+rVV10": 5.14, "HSE06-D3(BJ)": 5.9}}, {"state": "the adsorbed complex", "is": "a minimum off the path, the lowest that was found with the gas whole, which may lie at another site", "energy_eV": -1.15, "lengths_Å": {"Si113–C119": 1.84, "O131–H102": 1.74, "O126–H104": 1.8}, "stiff_vibrations_per_cm": [1339, 1429, 1532, 3149, 3152, 3407], "bonded_neighbours_Å": {"H102": "O98 0.98", "H104": "O100 0.98", "Si113": "O136 1.63, O131 1.64, O126 1.64, C119 1.84", "C119": "C118 1.40, C114 1.40, Si113 1.84", "O126": "C125 1.44, Si113 1.64", "O131": "C130 1.44, Si113 1.64"}, "bader_charges_e": {"H102": 0.65, "H104": 0.64, "Si113": 3.23, "C119": -0.77, "O126": -1.42, "O131": -1.42, "sum over the atoms from the gas": 0.07}, "gap_eV": {"r²SCAN+rVV10": 5.04, "HSE06-D3(BJ)": 5.79}, "dipole_e_Å": 0.52}, {"state": "the path's start", "is": "a minimum", "energy_eV": -1.01, "lengths_Å": {"H102–C119": 2.18, "Si113–O98": 3.35, "O98–H102": 0.97, "Si113–C119": 1.85}}, {"state": "the saddle", "is": "a saddle", "energy_eV": 0.51, "lengths_Å": {"H102–C119": 1.29, "Si113–O98": 1.94, "O98–H102": 1.29, "Si113–C119": 2.03}, "angles_deg": {"O98–H102–C119": 148, "Si113–C119–H102": 64, "H102–O98–Si113": 67, "C119–Si113–O98": 77}, "imaginary_wavenumber_per_cm": 836, "stiff_vibrations_per_cm": [1350, 1420, 1438, 1561, 3136, 3152], "bonded_neighbours_Å": {"O98": "Si74 1.62, Si113 1.94", "H102": "C119 1.29, Si113 1.87", "Si113": "O126 1.65, O131 1.66, O136 1.67, O98 1.94, H102 1.87, C119 2.03", "C119": "H102 1.29, C114 1.41, C118 1.41, Si113 2.03"}, "bader_charges_e": {"O98": -1.54, "H102": 0.43, "Si113": 3.25, "C119": -0.66}, "gap_eV": {"r²SCAN+rVV10": 4.12, "HSE06-D3(BJ)": 5.1}, "dipole_e_Å": 0.6}, {"state": "the path's end", "is": "a minimum", "energy_eV": -2.25, "lengths_Å": {"H102–C119": 1.08, "Si113–O98": 1.61, "O98–H102": 2.81, "Si113–C119": 3.91}, "stiff_vibrations_per_cm": [1393, 1517, 1522, 3156, 3167, 3190], "bonded_neighbours_Å": {"O98": "Si113 1.61, Si74 1.62", "H102": "C119 1.08", "Si113": "O98 1.61, O136 1.61, O126 1.63, O131 1.64", "C119": "H102 1.08, C114 1.39, C118 1.39"}, "bader_charges_e": {"O98": -1.68, "H102": 0.04, "Si113": 3.33, "C119": 0.01}, "gap_eV": {"r²SCAN+rVV10": 5.37, "HSE06-D3(BJ)": 6.15}, "dipole_e_Å": 0.7}, {"state": "the surface after the step", "is": "a minimum", "lengths_Å": {"Si113–O98": 1.61}, "bonded_neighbours_Å": {"O98": "Si113 1.61, Si74 1.61", "Si113": "O98 1.61, O136 1.61, O126 1.62, O131 1.63"}, "bader_charges_e": {"O98": -1.69, "Si113": 3.33}, "gap_eV": {"r²SCAN+rVV10": 6.21, "HSE06-D3(BJ)": 7.26}, "band_edges_from_the_vacuum_eV": {"r²SCAN+rVV10": {"highest_filled": -7.32, "lowest_empty": -1.11}, "HSE06-D3(BJ)": {"highest_filled": -8.2, "lowest_empty": -0.93}}, "dipole_e_Å": 0.34}, {"state": "the leaving gas", "is": "a molecule of C₆H₆", "lengths_Å": {"H102–C119": 1.08}, "stiff_vibrations_per_cm": [1391, 1520, 1524, 3156, 3169, 3182], "bonded_neighbours_Å": {"H102": "C119 1.08", "C119": "H102 1.08, C114 1.39, C118 1.39"}, "bader_charges_e": {"H102": 0.01, "C119": -0.01}, "homo_lumo_gap_eV": {"r²SCAN+rVV10": 5.53, "HSE06-D3(BJ)": 6.27}}]}, "structures": {"about": "Positions in Å of the reacting groups and the atoms that hold them, with the vacuum along +z. The slab is periodic in its plane, so two bonded atoms may be printed a cell apart. The minima and saddles are r²SCAN+rVV10's.", "the path's start": "Si74 1.21 10.60 12.30; O98 1.40 11.35 13.72; H102 0.92 11.02 14.49; Si113 2.25 12.14 16.87; C114 -0.55 12.46 16.42; C115 -1.83 12.01 16.14; C116 -2.08 10.65 15.99; C117 -1.04 9.73 16.14; C118 0.25 10.19 16.43; C119 0.52 11.56 16.57; H120 -0.37 13.53 16.51; H121 -2.64 12.72 16.00; H122 -3.07 10.29 15.75; H123 -1.22 8.67 16.02; H124 1.06 9.47 16.52; C125 4.40 10.44 17.11; O126 3.25 10.93 16.41; H127 4.47 10.88 18.10; H128 4.31 9.36 17.18; H129 5.29 10.70 16.54; C130 3.67 14.29 16.07; O131 2.48 13.49 15.96; H132 3.61 15.07 15.31; H133 4.56 13.68 15.87; H134 3.74 14.74 17.06; C135 2.10 11.80 19.53; O136 2.54 12.57 18.41; H137 1.01 11.79 19.58; H138 2.46 10.77 19.48; H139 2.50 12.27 20.43", "the saddle": "Si74 1.19 10.63 12.34; O98 1.21 11.34 13.80; H102 0.18 11.05 14.51; Si113 1.60 11.24 15.70; C114 -1.37 11.28 16.19; C115 -2.51 10.62 16.62; C116 -2.60 9.24 16.49; C117 -1.57 8.51 15.91; C118 -0.44 9.17 15.45; C119 -0.31 10.57 15.60; H120 -1.30 12.36 16.29; H121 -3.34 11.18 17.04; H122 -3.50 8.73 16.81; H123 -1.65 7.44 15.78; H124 0.35 8.62 14.96; C125 3.60 9.44 16.26; O126 2.81 10.17 15.32; H127 3.59 9.92 17.24; H128 3.22 8.42 16.34; H129 4.62 9.40 15.88; C130 2.66 13.59 16.57; O131 1.95 12.85 15.56; H132 2.79 14.60 16.18; H133 3.63 13.14 16.75; H134 2.09 13.62 17.50; C135 1.11 10.17 18.20; O136 1.60 11.20 17.37; H137 0.03 10.26 18.33; H138 1.33 9.17 17.81; H139 1.59 10.27 19.18", "the path's end": "Si74 1.14 10.58 12.45; O98 1.11 11.07 14.00; H102 -1.49 10.98 15.07; Si113 1.90 11.27 15.39; C114 -2.73 10.31 16.69; C115 -3.17 9.21 17.42; C116 -2.73 7.93 17.11; C117 -1.83 7.75 16.06; C118 -1.39 8.85 15.32; C119 -1.83 10.12 15.64; H120 -3.08 11.30 16.93; H121 -3.88 9.35 18.24; H122 -3.08 7.08 17.68; H123 -1.48 6.76 15.81; H124 -0.70 8.70 14.50; C125 3.94 9.77 16.45; O126 3.16 10.23 15.35; H127 3.61 10.22 17.39; H128 3.86 8.69 16.51; H129 4.98 10.04 16.28; C130 3.21 13.40 16.36; O131 2.34 12.84 15.37; H132 3.27 14.48 16.17; H133 4.21 12.97 16.26; H134 2.81 13.23 17.36; C135 0.87 9.86 17.49; O136 1.04 11.06 16.74; H137 -0.19 9.77 17.75; H138 1.17 8.98 16.93; H139 1.46 9.93 18.41"}, "run_times": ["search for the step's paths with the learned potential PET-MAD and D3(BJ) (139 atoms): 5,328 s on 16 vCPUs (AMD EPYC).", "first guesses at the step's saddles with the learned potential PET-MAD and D3(BJ) (139 atoms): 990 s on 16 vCPUs (AMD EPYC).", "searches for saddles and their ends with a learned potential, and not DFT, 3 runs (139 atoms): 28 to 164 s each on one shared H100.", "turning groups about their bonds, with no energies: 2 s on 4 vCPUs (Intel Xeon).", "relaxations with a learned potential, and not DFT, 2 runs (127 to 139 atoms): 48 to 55 s each on one shared H100.", "checks of the proposed structures with the learned potential PET-MAD and D3(BJ), 2 runs (139 atoms): 45 to 326 s each on 8 vCPUs (AMD EPYC).", "r²SCAN+rVV10 relaxation in our DFT code, with the learned potential PET-MAD choosing the steps, 10 runs (112 to 139 atoms): 40 to 212 s each on 16 vCPUs (AMD EPYC, Intel Xeon).", "r²SCAN+rVV10 single point in our DFT code, with a search for lower electronic states, 13 runs (112 to 139 atoms): 43 to 184 s each on 16 vCPUs (AMD EPYC, Intel Xeon).", "r²SCAN+rVV10 relaxation of a molecule in our DFT code, with the learned potential PET-MAD choosing the steps (27 atoms): 42 s on 16 vCPUs (AMD EPYC).", "r²SCAN+rVV10 single point of a molecule in our DFT code, with a search for lower electronic states (27 atoms): 62 s on 16 vCPUs (AMD EPYC).", "r²SCAN+rVV10 search for saddles and their ends in our DFT code, with the learned potential PET-MAD choosing the steps (139 atoms): 1,766 s on 16 vCPUs (AMD EPYC).", "search for the lowest product with the learned potential PET-MAD and D3(BJ) (139 atoms): 858 s on 16 vCPUs (AMD EPYC).", "r²SCAN+rVV10 relaxation of a molecule in our DFT code, with the learned potential PET-MAD choosing the steps, 2 runs (12 atoms): 29 to 30 s each on 8 vCPUs (AMD EPYC).", "r²SCAN+rVV10 single point of a molecule in our DFT code, with a search for lower electronic states, 2 runs (12 atoms): 45 to 52 s each on 8 vCPUs (AMD EPYC).", "rev-vdW-DF2 single point of a molecule in our DFT code, with a search for lower electronic states (27 atoms): 36 s on 16 vCPUs (AMD EPYC).", "RPBE single point of a molecule in our DFT code, with a search for lower electronic states (27 atoms): 26 s on 16 vCPUs (Intel Xeon).", "HSE06-D3(BJ) single point of a molecule in our DFT code, with a search for lower electronic states (27 atoms): 10 s on one H200.", "ωB97M-V single point of a molecule in our DFT code, with a search for lower electronic states (27 atoms): 22 s on one H200.", "rev-vdW-DF2 single point of a molecule in our DFT code, with a search for lower electronic states (12 atoms): 29 s on 8 vCPUs (AMD EPYC).", "RPBE single point of a molecule in our DFT code, with a search for lower electronic states (12 atoms): 19 s on 8 vCPUs (AMD EPYC).", "HSE06-D3(BJ) single point of a molecule in our DFT code, with a search for lower electronic states (12 atoms): 45 s on 8 vCPUs (AMD EPYC).", "ωB97M-V single point of a molecule in our DFT code, with a search for lower electronic states (12 atoms): 75 s on 8 vCPUs (AMD EPYC).", "rev-vdW-DF2 single point in our DFT code, with a search for lower electronic states (112 atoms): 34 s on 16 vCPUs (AMD EPYC).", "RPBE single point in our DFT code, with a search for lower electronic states (112 atoms): 29 s on 16 vCPUs (AMD EPYC).", "HSE06-D3(BJ) single point in our DFT code, with a search for lower electronic states (112 atoms): 18 s on one H200.", "ωB97M-V single point in our DFT code, with a search for lower electronic states (112 atoms): 29 s on one H200.", "rev-vdW-DF2 single points on 4 structures in our DFT code, with a search for lower electronic states (139 atoms): 207 s on 16 vCPUs (AMD EPYC).", "RPBE single points on 4 structures in our DFT code, with a search for lower electronic states (139 atoms): 126 s on 16 vCPUs (AMD EPYC).", "HSE06-D3(BJ) single points on 4 structures in our DFT code, with a search for lower electronic states (139 atoms): 47 s on one H200.", "ωB97M-V single points on 4 structures in our DFT code, with a search for lower electronic states (139 atoms): 105 s on one H200.", "r²SCAN+rVV10 force constants by finite differences in our DFT code, 6 runs (27 to 139 atoms): 118 to 987 s each on 16 vCPUs (AMD EPYC, Intel Xeon).", "r²SCAN+rVV10 force constants by finite differences in our DFT code (12 atoms): 138 s on 8 vCPUs (AMD EPYC)."]}